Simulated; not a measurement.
{"formula": "Ba2Sr8Ir", "space_group": "C2/m", "property": "electric field gradients and quadrupole couplings", "method": {"name": "r²SCAN", "program": "our DFT code", "known_error": "In our tests on 74 crystals, none a known magnet or with a U, 83 quadrupole couplings lay typically 10% from the measured ones, but small ones can be far off, and in four salts with nearly degenerate d orbitals Fe's Mössbauer splittings were mostly 1.6 to 3 times too large."}, "notes": ["The gradients are for atoms at rest. Vzz is the tensor's principal value of largest size. A coupling is the size of eQVzz/h, for the isotope's tabulated quadrupole moment Q (Stone, IAEA, INDC(NDS)-0833, 2021). A site's number counts its element's sites in the structure's order. The gradients are calculated with harder PAW data than usual, which can change the gradients at elements other than Ir by about a tenth.", "Spin–orbit coupling is left out, which can move the gradients at and beside Ir. In our tests it moved some heavy elements' by next to nothing, and Bi's in Bi₂Se₃ by over half.", "The gradient at Ir is less sure than the known error says. In our repeats of gradients over 0.3 × 10²¹ V/m² that passed our other checks, our DFT code's and VASP's sizes differed by over a quarter at 17 of 48 sites of Ni and 12 of 44 of Ir, against 4% of all others.", "The remaining notes are on the crystal's structure and ground state.", "r²SCAN can give a metal moments that are too large, or that the real one lacks, and can choose the wrong order."], "caution": "Some of these results are doubtful; see the notes after them.", "structure": {"cell": {"a": 20.882, "b": 8.373, "c": 7.337, "beta": 109.89}, "sites": [["Ba", "4i", 0.1303, 0, 0.9264], ["Sr", "4i", 0.2499, 0, 0.5623], ["Sr", "4i", 0.3574, 0, 0.1593], ["Sr", "8j", 0.0556, 0.2483, 0.296], ["Ir", "2a", 0, 0, 0]], "relaxed_in": "r²SCAN", "starting_structure": "a calculated one from the Alexandria database"}, "values": {"sites": {"Ba": {"Vzz_1e21_V_per_m2": -1.15, "asymmetry": 0.59, "isotope": "137Ba", "quadrupole_coupling_size_MHz": 6.54, "highest_NQR_line_MHz": 3.45}, "Sr1": {"Vzz_1e21_V_per_m2": 1.92, "asymmetry": 0.46, "isotope": "87Sr", "quadrupole_coupling_size_MHz": 14.2, "highest_NQR_line_MHz": 2.32}, "Sr2": {"Vzz_1e21_V_per_m2": -1.48, "asymmetry": 0.23, "isotope": "87Sr", "quadrupole_coupling_size_MHz": 10.9, "highest_NQR_line_MHz": 1.81}, "Sr3": {"Vzz_1e21_V_per_m2": -3.94, "asymmetry": 0.11, "isotope": "87Sr", "quadrupole_coupling_size_MHz": 29.0, "highest_NQR_line_MHz": 4.83}}}, "ground_state": {"method": "r²SCAN", "program": "our DFT code", "energy_above_hull_meV_per_atom": 46, "magnetic_order": "ferromagnetic", "kind_of_order_is_decided_in_this_method": false}, "notes_on_the_results": {"notes": ["The run for the nuclei lost most of the crystal's weak moments, so its values aren't those of the magnetic state.", "By Löwdin's projections, Ir's d orbitals hold 8.34 electrons, and dxy + dx²−y² − (dxz + dyz)/2 − dz² is +0.06, with z along the axis of Vzz. These counts move charge from anions to cations, so they compare only between sites with like neighbours, and to about 0.03 electron. A positive imbalance makes Vzz more positive, but uneven p orbitals, which aren't counted, often outweigh it.", "At Ba, Sr1, Sr2 and Sr3, a coarser mesh of k-points may change the gradient by up to a quarter, or by 0.04 × 10²¹ V/m² where it is small.", "The remaining notes are on the crystal's structure and ground state.", "The magnetic order is undecided, since a rougher run with opposed spins, which are slight within the atomic spheres, ended near or below parallel spins and wasn't followed up.", "In its magnetic order, a distortion shifts atoms by up to 0.02 Å, which is averaged out in the structure that is given."]}, "run_times": {"this_property": ["Our DFT code, r²SCAN single point with electric field gradients (22 atoms, 192 k-points, spin-polarised, 800 eV cutoff): 55 min on 32 vCPUs (AMD EPYC).", "Our DFT code, r²SCAN single point with electric field gradients (22 atoms, 72 k-points, spin-polarised, 800 eV cutoff): 33 min on 16 vCPUs (AMD EPYC).", "Our DFT code, r²SCAN single point, 2 runs (22 atoms, 72 k-points, spin-polarised): 14 to 39 min each on 16 vCPUs (AMD EPYC).", "Our DFT code, r²SCAN single point, with its SCF unconverged (22 atoms, 72 k-points, spin-polarised): 8.1 min on 16 vCPUs (AMD EPYC).", "Together these used 54 vCPU-hours."]}}